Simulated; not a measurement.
{"film": "amorphous In–Ga–Zn oxide (In:Ga:Zn = 1:1:2)", "defect": "an oxygen vacancy", "method": "Plane-wave PAW DFT in VASP 6.6.1, with the potentials In_d, Ga_d_GW, Zn, O and H, at 450 eV, in a periodic amorphous cell of about 72 metal atoms, made self-consistent at the one k-point (¼, ¼, ¼). Each run begins with a rough one in PBEsol, which in a charged cell gives a BRMIX warning, as it starts from neutral atoms. Every run is a single point at a structure that r²SCAN relaxed in our DFT code, in a cell that a learned potential had quenched. A defect's structure is a minimum from a search about one site. It needn't be the lowest there, nor its charge the stable one. The cell has one defect for about 100 O, and a uniform background cancels any charge. Its O are matched to the perfect film's by the least movement, which also names any vacant site, and a distance from the defect is from the nearest of that site and its H. r²SCAN and LAK are meta-GGAs, and HSE06 is a screened hybrid. A shift is a core electron's binding energy, as XPS sees it, less its element's mean in the perfect cell. An initial-state shift has no hole, and is that of the depth of r²SCAN's 1s level, for the metals too. A shift with the hole comes from the cost in total energy of taking an electron from one atom's O 1s, In 3d, Ga 2p or Zn 2p shell and out of the cell, while the valence electrons relax, without spin, and the atoms and the other core electrons are held. That cost less the 1s level's depth is set against its mean over eight O, or two atoms of that metal, drawn at random from the perfect cell, and the difference is added to the initial-state shift. A defect's cell is aligned with the perfect one on the levels of the half of the atoms that lie furthest from the defect. The atoms described are any hydroxyl's O, the nearest metal to any H on metal and, where electrons are trapped, the nearby metal or pair of metals whose spheres gain most s electrons in r²SCAN. Beside an H, those must also match the metals that hold the electrons in our DFT code. If that leaves no O or no metal, the most changed one is added, which is that within 4 Å whose 1s level the defect moves most, up or down. In, Ga and Zn count as bonded to O within 2.65, 2.35 and 2.5 Å, and to H within 2.45, 2.2 and 2.25, and H to O within 1.3.", "film's_making": "The film is modelled by 8 cubic, periodic and stoichiometric cells of 162 atoms, with no surface and no hydrogen of their own. A learned potential cooled each from a melt, at 30 K/ps from 1,900 to 700 K, at no pressure. Most compositions were cooled more slowly, but those like this one then tend to crystallise. r²SCAN relaxed the cells to zero pressure, though a cube keeps a shear stress of about 1 GPa, and aged them: it put a vacancy (neutral, and +2) or a proton at each O, or a hydride beside each metal atom, relaxed, undid that and relaxed again, and kept any form that was over 0.04 eV lower with no O–O or metal–metal bond. A wider search can still find lower ones. A sputtered or ALD film isn't made so, and its structure may differ.", "known_errors": "An initial-state shift can have the wrong sign beside a defect: in our first 450 or so defects, r²SCAN's hole added 0.4 to 1.0 eV at a hydroxyl, and took 0.3 to 1.0 eV from a metal with trapped electrons, 0.2 ± 0.1 from a hydride's metal and 0.1 ± 0.2 from an O beside a vacancy. Beside a charged defect that was alone, with no free carriers, the shifts would be roughly 0.2 eV higher for each positive charge and lower for each negative one, which can be 100% of them, and that isn't added. The few drawn atoms leave the zero of the shifts with a hole unsure by about 0.04 eV, or 8% of a shift of 0.5 eV. In five defects' cells, a cutoff of 600 eV or four k-points moved r²SCAN's shifts by at most 0.01 eV, or 2% of their mean size. Between gases, such shifts were within about 5% of those of PySCF with all electrons, though each metal had only two or three gases. No larger cell was tried, and no second code has repeated a film.", "lab_check": "Against hydroxyls' measured O 1s shifts in eight crystalline hydroxides and oxyhydroxides, r²SCAN's were 14% (0.16 eV) off on average, mostly too small, which passes our bar of 25%. LAK's and HSE06's were 12% off. In amorphous InGaZnO₄, ZnGa₂O₄ and ZnAl₂O₄, seven separations of O 1s from a metal's line, less the same in that metal's own oxide, were 92% (0.23 eV) off in r²SCAN, which misses that bar, though the sources themselves scatter by 0.1 to 0.3 eV. The shifts of metal–metal bonds in GaSe and InSe had the right sign and were 33% too small, but are too few for a test. No shift at a vacancy or a hydride was checked.", "series": "XPS shifts: oxygen vacancies in amorphous In–Ga–Zn oxide (In:Ga:Zn = 1:1:2)", "cell": {"name": "cell 5, site 79", "atoms_with_no_defect": "In18 Ga18 Zn36 O90", "side_Å": 12.83, "film's_density_g/cm³": 5.67}, "charge": "0", "metals_about_the_vacant_site_in_the_perfect_film": "In2GaZn", "atoms_within_4_Å_of_the_defect_or_described_below,_by_their_numbers_in_this_cell,_xyz_in_Å": "the vacant site: 0.00 0.00 0.00; Ga 30: 0.81 1.25 -0.54; In 15: 0.63 -1.20 1.37; Zn 69: -1.23 1.65 0.97; O 155: -2.41 0.75 -0.23; In 17: -0.33 -2.12 -1.59; O 78: -1.71 -1.20 1.88; O 154: 1.83 -1.46 -1.64; O 92: 0.48 1.78 -2.27; O 125: 0.11 2.94 0.35; Ga 31: -2.82 -0.97 0.36; O 102: 2.67 1.47 -0.22; O 107: 0.55 -3.05 0.13; O 138: 2.70 -0.99 1.33; O 142: 0.29 0.13 3.28; O 75: -2.32 -2.22 -0.91; O 130: -0.80 -1.09 -3.26; Zn 49: 3.42 -0.36 -0.88; Zn 60: -1.72 0.25 3.27; Zn 44: -0.16 0.67 -3.70", "about_this_form": ["The film doesn't go back once this defect is undone, so its changes include a lasting rearrangement."], "atoms": [{"line": "O 1s of atom 125", "is": "the most changed O within 4 Å", "neighbours_(and_how_many_O_each_metal_has)": "Zn at 1.96 Å (3 O), Ga at 2.03 Å (3 O), In at 2.13 Å (5 O), Zn at 2.19 Å (4 O)", "from_the_defect_Å": 2.96, "in_the_perfect_film": "Ga at 1.89 Å (4 O), Zn at 1.92 Å (4 O), In at 2.08 Å (5 O)", "moved_from_there_Å": 0.25, "initial-state_shift_in_r²SCAN_eV": 0.54, "of_which_the_change_from_the_perfect_film_eV": 0.49, "shift_with_the_hole_eV": {"r²SCAN": 0.09, "LAK": 0.08, "HSE06": 0.1}}, {"line": "Ga 2p of atom 30", "is": "a metal with a share of the trapped electrons", "neighbours": "O at 1.84, 1.90 and 2.03 Å; nearest metal Zn at 2.56 Å", "from_the_defect_Å": 1.59, "in_the_perfect_film": "O at 1.80, 1.86, 1.88 and 1.89 Å; nearest metal Zn at 2.63 Å", "moved_from_there_Å": 0.32, "s_electrons_gained_in_r²SCAN": 0.09, "initial-state_shift_in_r²SCAN_eV": 0.25, "of_which_the_change_from_the_perfect_film_eV": 0.31, "shift_with_the_hole_eV": {"r²SCAN": -0.5, "LAK": -0.5, "HSE06": -0.54}}, {"line": "In 3d of atom 15", "is": "a metal with a share of the trapped electrons", "neighbours": "O at 2.07, 2.20, 2.23, 2.35 and 2.40 Å; nearest metal Zn at 3.02 Å", "from_the_defect_Å": 1.93, "in_the_perfect_film": "O at 2.05, 2.14, 2.15, 2.16, 2.29 and 2.48 Å; nearest metal Zn at 2.98 Å", "moved_from_there_Å": 0.23, "s_electrons_gained_in_r²SCAN": 0.05, "initial-state_shift_in_r²SCAN_eV": 0.26, "of_which_the_change_from_the_perfect_film_eV": 0.38, "shift_with_the_hole_eV": {"r²SCAN": -0.31, "LAK": -0.29, "HSE06": -0.35}}], "other_atoms_within_4_Å": {"columns": "the atom (and its neighbours), its distance from the defect in Å, its initial-state shift in r²SCAN, and the change in that from the perfect film, in eV", "rows": ["Zn 69 (3 O, was 4 O) 2.27 1.18 0.79", "O 155 (InGaZn, was InGaZn2) 2.54 0.22 -0.09", "In 17 (5 O, was 6 O) 2.67 0.02 0.10", "O 78 (InGaZn2) 2.81 0.48 0.10", "O 154 (In2Zn2) 2.86 -0.15 0.04", "O 92 (GaZn2) 2.93 -0.30 -0.01", "Ga 31 (4 O) 3.00 -0.16 -0.06", "O 102 (InGaZn2) 3.06 0.13 -0.19", "O 107 (In3Zn) 3.10 -0.20 0.03", "O 138 (In3Zn) 3.17 -0.53 -0.01", "O 142 (In2Zn2) 3.29 0.16 -0.18", "O 75 (InGaZn) 3.34 -0.10 -0.04", "O 130 (InZn2) 3.53 -0.52 0.01", "Zn 49 (5 O) 3.55 -0.16 -0.04", "Zn 60 (4 O) 3.70 0.53 0.04", "Zn 44 (4 O) 3.76 -0.03 0.00"]}, "initial-state_shifts_in_r²SCAN_of_the_cell's_89_O": {"mean_change_from_the_perfect_film_of_the_11_within_4_Å_eV": 0.02, "greatest_eV": {"here": 0.74, "at_the_same_sites_in_the_perfect_film": 0.72}, "number_over_+0.8_eV": {"here": 0, "at_the_same_sites_in_the_perfect_film": 0}}, "mean_seconds_for_one_hole_on_16_vCPUs,_with_the_last_two_starting_from_r²SCAN's_orbitals": {"the start in PBEsol": 283, "r²SCAN": 564, "LAK": 652, "HSE06": 2883}, "run_times": ["r²SCAN ground state, with core levels and field gradients, in VASP, 2 runs (161 to 162 atoms): 559 to 622 s each on 16 vCPUs (AMD EPYC).", "single points with a core hole in r²SCAN, then LAK, then HSE06, in VASP, 3 runs (161 atoms): 3,318 to 6,182 s each on 16 vCPUs (AMD EPYC, Intel Xeon).", "LAK ground state, with core levels and field gradients, in VASP (161 atoms): 1,023 s on 16 vCPUs (AMD EPYC).", "HSE06 ground state, with core levels and field gradients, in VASP (161 atoms): 4,197 s on 16 vCPUs (AMD EPYC)."]}